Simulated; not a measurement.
{"material": "amorphous La₅₃Al₃₁Ti₁₆ oxide", "nominal_atomic_percent": {"Al": 12.02, "La": 20.54, "O": 61.24, "Ti": 6.2}, "how_its_cells_were_made": "The learned potential PET-MAD-S 1.6 cooled 6 melts of about 98 atoms (starting temperature 3500 to 4100 K) at 77 to 90 K/ps, with its pressure corrected to DFT's, to 45% of their starting temperature, and then to 300 K in a few ps. VASP, in r²SCAN+rVV10 without spin, then relaxed each glass's atoms and volume at 0 K. Springs kept the hot anions from pairing. So fast a quench leaves more disorder than a real glass has, and the composition may really crystallise or unmix.", "cell": "Number 5 of 6. One cell's values scatter about the glass's.", "atoms_in_the_cell": {"Al": 12, "La": 20, "O": 60, "Ti": 6}, "structure": {"method": "A learned potential's quench, last relaxed in r²SCAN+rVV10 by our DFT code.", "cubic_cell_side_angstrom": 11.212, "positions_angstrom": {"Al": [[6.36, 7.77, 4.5], [1.45, 9.86, 10.9], [6.53, 8.18, 1.75], [8.12, 0.68, 9.76], [10.77, 5.2, 0.04], [3.39, 9.23, 2.21], [1.92, 4.3, 2.28], [9.83, 1.83, 7.41], [1.31, 1.8, 6.35], [7.59, 5.24, 5.85], [2.04, 1.25, 9.67], [3.75, 7.74, 8.78]], "La": [[5.95, 1.94, 7.41], [9.02, 8.23, 10.73], [0.12, 10.48, 4.54], [11.13, 4.34, 4.94], [1.52, 4.22, 8.43], [0.77, 7.58, 8.47], [3.05, 10.38, 7.39], [0.25, 7.4, 2.38], [9.89, 7.44, 5.6], [8.4, 5.02, 2.24], [2.73, 7.08, 5.07], [3.27, 6.31, 0.43], [5.22, 10.95, 4.24], [10.73, 1.75, 1.38], [6.65, 9.11, 7.31], [4.49, 2.89, 10.84], [5.04, 3.68, 3.71], [4.89, 10.17, 10.65], [8.77, 4.37, 8.85], [8.26, 2.04, 4.45]], "O": [[7.26, 2.18, 9.37], [9.71, 8.57, 8.42], [4.23, 3.67, 8.22], [5.2, 6.69, 8.21], [0.62, 6.24, 6.52], [6.79, 3.1, 1.88], [2.14, 0.84, 5.14], [7.07, 0.45, 2.86], [2.74, 7.61, 2.35], [4.36, 5.19, 5.62], [3.6, 4.31, 1.68], [4.64, 7.7, 10.45], [9.55, 0.32, 3.27], [10.8, 1.45, 5.98], [9.79, 8.9, 3.42], [2.64, 6.3, 9.33], [4.04, 1.6, 2.9], [9.22, 5.16, 6.44], [6.64, 4.47, 7.17], [1.65, 3.47, 6.23], [8.59, 0.9, 0.28], [9.96, 6.1, 3.75], [10.91, 5.63, 9.56], [2.2, 2.89, 10.31], [7.29, 4.39, 4.36], [0.52, 9.88, 7.08], [0.17, 8.68, 0.04], [2.85, 9.92, 0.73], [5.47, 5.01, 10.64], [8.26, 2.19, 6.76], [4.88, 8.39, 5.13], [6.56, 6.93, 2.98], [1.62, 5.35, 3.65], [1.44, 2.69, 2.74], [3.75, 0.71, 9.54], [5.14, 9.2, 1.89], [10.59, 3.16, 8.2], [9.55, 0.53, 8.61], [2.32, 9.19, 9.46], [0.94, 0.18, 2.47], [9.14, 10.0, 6.16], [4.77, 9.25, 8.48], [7.32, 7.0, 5.77], [5.42, 10.98, 6.62], [2.83, 8.0, 7.22], [9.79, 6.45, 0.85], [7.9, 9.32, 1.46], [6.92, 7.25, 0.34], [7.18, 9.37, 4.26], [7.79, 6.56, 9.24], [9.76, 3.79, 0.21], [3.08, 10.31, 3.54], [5.66, 1.0, 0.38], [0.79, 8.27, 4.54], [7.31, 10.34, 9.43], [0.92, 0.31, 10.62], [9.73, 3.23, 3.12], [5.87, 2.02, 5.03], [1.7, 1.25, 7.94], [1.06, 5.2, 0.98]], "Ti": [[6.14, 6.53, 10.03], [7.1, 1.41, 1.31], [10.06, 10.16, 7.66], [4.93, 5.07, 7.33], [2.37, 1.03, 3.25], [8.44, 10.04, 3.05]]}}, "density": {"method": "The volume that VASP's r²SCAN+rVV10 gave after the learned potential's quench.", "known_error": "It was 4% from the measured density (root mean square) in 45 oxide glasses and dense films.", "g_per_cm3": 5.12}, "thermal_conductivity": {"method": "Calculated by the harmonic theory of Allen and Feldman, in r²SCAN+rVV10 without spin, by our plane-wave PAW DFT code. That relaxed the cell's atoms again at its volume, to 0.003 eV/Å, and found its force constants by perturbation theory, at 500 eV and Γ. They were interpolated to 4×4×4 wavevectors, with the long-ranged forces of the Born charges. A mode's diffusivity sums its couplings to the others by the heat flux, and we gave that sum's delta function a Gaussian's standard deviation of 1 meV, which is four spacings of the lower half of the modes. The modes have Bose–Einstein statistics, and the structure is frozen at every temperature. Anharmonicity, the long free paths of sound waves, any electrons' heat and a film's interfaces are left out.", "known_error": "It usually reads low, and it failed its check on films. For about 55 bulk oxide glasses at room temperature, it gave a median 0.8 of the measured value, and 0.65 to 1.1 for eight in ten. About a quarter of those were measured as diffusivities, which we multiplied by our own heat capacities. For 19 oxide and nitride films the median was 0.8 too, but that range was 0.5 to 1.6, and it predicted the changes between one laboratory's films no better than assuming none. In–Zn and In–Ga–Zn oxides read 0.45 to 0.75, and no oxide of Hf or Zr could be checked. Other temperatures are nearly unchecked, and the cold values can be much lower still, as Si₃N₄'s was at 100 K.", "at_300_k_w_per_m_k": 0.739, "along_x_y_and_z_at_300_k_w_per_m_k": [0.727, 0.744, 0.746], "by_temperature_w_per_m_k": {"100 K": 0.384, "150 K": 0.525, "200 K": 0.623, "250 K": 0.691, "300 K": 0.739, "400 K": 0.799, "500 K": 0.832, "600 K": 0.853}}, "dielectric_response": {"method": "Perturbation theory in r²SCAN+rVV10 by our DFT code, on a shifted 2×2×2 mesh, with the ions' part from the harmonic modes at Γ. One soft mode can dominate that part in a cell.", "known_error": "These weren't themselves checked against measurements. In 356 oxide cells both constants were a median 2% above those of a method in VASP, whose static constant erred by about 25% against measured oxides. That one was 1.6 to 1.8 times too high for five of nine films with much La or Zr, and only 0.4 to 0.6 of the four highest measured constants, those of Nb₂O₅, SrTa₂O₆, LaLuO₃ and a bismuth borate.", "electronic_dielectric_constant": 3.86, "static_dielectric_constant": 19.1, "mean_born_charges_e": {"Al": 2.69, "La": 4.07, "O": -2.29, "Ti": 3.97}}, "run_times": ["r²SCAN+rVV10 relaxation, perturbation theory with a field and Allen–Feldman sums in our DFT code (98 atoms): 519 s on 16 vCPUs (AMD EPYC)."]}